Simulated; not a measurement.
{"material": "amorphous La₂Si₂O₇ on 3C-SiC", "family": "amorphous insulators on silicon, germanium and other cubic channels", "design": {"channel": "3C-SiC", "host": "La", "guest": "Si", "share": 0.5, "nitrogen": 0}, "what": "one cell of amorphous La₂Si₂O₇", "formula": "La18O63Si18", "method": "Quenched from the melt with the learned potential PET-MAD, which also gave the vibrations, and relaxed with its cell in r²SCAN (our DFT code). The gap with vibrations is from one snapshot, so its difference from the gap at rest is noisy. A gap is at Γ. It passes over one filled level for every 20 anions, and up to as many empty ones that are spread over fewer than ten atoms. The optical permittivity is from r²SCAN in VASP.", "check_against_measurements": {"summary": "This method failed its check, against internal photoemission from one group on 12 channels and photoemission from seven groups on silicon. Between channels, a change in the insulator's conduction edge over the channel's valence edge was 0.68 eV off (root mean square), where 0.5 was allowed and predicting no change gives 0.70. A change of insulator was 0.69 eV off for electrons, against 0.64, and 0.87 for holes, against 0.92. Without silica, both were about twice as far off as predicting no change. Against internal photoemission, the conduction edges of insulators other than silica lay 0.5 eV too low on silicon, on average, and 0.5 eV too high on germanium. Barriers for holes were 0.7 eV too high on average, and Al₂O₃'s and HfO₂'s on silicon 0.9 to 2.3 eV too high. Nine of the alloy channels weren't compared, SiGe among them. The channel's gap, which the barrier for electrons subtracts, is unchecked, as are the density, the permittivity and the bonds.", "properties": {}}, "caveats": ["By our own rule, a cell is partly crystallised if its cations' strongest Bragg peak is over half a perfect crystal's. Glassy ones have 0.15 to 0.4 of it, and some lie between.", "The hybrid's gaps of these glasses can miss those of real films by about 2 eV either way. Silica's is 9.9 eV against a measured 8.9 (Afanas'ev and Stesmans, 2000)."], "quench_ps": 13.8, "partly_crystallised": false, "density_g_cm3": 4.399, "optical_permittivity_zz": 3.083, "gap_ev": {"r2scan": 4.722, "hse06": 5.649, "dielectric_dependent_pbe0": 7.061, "dielectric_dependent_pbe0_with_vibrations": 6.791}, "cations": {"La": {"anions_around": 7.167, "median_bond_angstrom": 2.536}, "Si": {"anions_around": 4.0, "median_bond_angstrom": 1.632}}, "largest_force_left_ev_angstrom": 0.045, "structure_from_learned_potential": {"lattice_angstrom": [[11.488, 0.0, 0.0], [0.0, 11.488, 0.0], [0.0, 0.0, 11.488]], "sites_fractional": [["O", 0.4799, 0.7669, 0.2128], ["La", 0.3561, 0.9084, 0.817], ["La", 0.1912, 0.856, 0.0872], ["O", 0.9456, 0.1934, 0.5561], ["O", 0.4798, 0.5971, 0.5184], ["O", 0.6299, 0.2691, 0.0454], ["O", 0.3233, 0.3133, 0.8175], ["La", 0.8094, 0.7376, 0.7175], ["O", 0.6881, 0.5102, 0.4131], ["O", 0.6138, 0.3631, 0.7605], ["Si", 0.7966, 0.9553, 0.4197], ["O", 0.1534, 0.9281, 0.8888], ["O", 0.0688, 0.602, 0.2824], ["O", 0.2677, 0.4992, 0.3099], ["O", 0.6549, 0.7474, 0.5703], ["La", 0.0627, 0.8671, 0.5261], ["O", 0.7975, 0.7628, 0.9471], ["O", 0.3039, 0.4997, 0.9633], ["Si", 0.7174, 0.8892, 0.936], ["O", 0.4699, 0.1628, 0.1779], ["O", 0.3192, 0.0014, 0.1554], ["La", 0.1054, 0.4162, 0.4086], ["O", 0.3376, 0.1533, 0.9881], ["O", 0.0178, 0.0439, 0.0766], ["Si", 0.8275, 0.6753, 0.0575], ["O", 0.7026, 0.0519, 0.4658], ["O", 0.8567, 0.5817, 0.5664], ["O", 0.4011, 0.967, 0.621], ["Si", 0.6056, 0.2074, 0.1656], ["Si", 0.0738, 0.1743, 0.4925], ["La", 0.2869, 0.6387, 0.6114], ["Si", 0.5503, 0.6676, 0.6203], ["O", 0.7329, 0.8738, 0.3206], ["O", 0.1715, 0.269, 0.538], ["O", 0.5639, 0.1484, 0.6793], ["O", 0.1286, 0.2323, 0.9241], ["O", 0.351, 0.8081, 0.9788], ["La", 0.4481, 0.6406, 0.0607], ["O", 0.8582, 0.6449, 0.3488], ["O", 0.9258, 0.7412, 0.1458], ["O", 0.6284, 0.5887, 0.7152], ["Si", 0.9729, 0.5309, 0.6383], ["La", 0.3521, 0.1704, 0.5944], ["O", 0.8835, 0.2096, 0.7792], ["Si", 0.9687, 0.7028, 0.2793], ["Si", 0.1852, 0.5529, 0.2066], ["La", 0.8102, 0.2293, 0.3621], ["O", 0.0448, 0.2195, 0.3608], ["Si", 0.8793, 0.2703, 0.6569], ["Si", 0.3736, 0.9209, 0.4846], ["O", 0.7152, 0.6529, 0.1362], ["La", 0.9903, 0.068, 0.8701], ["O", 0.1206, 0.4515, 0.1321], ["O", 0.0216, 0.8184, 0.3329], ["Si", 0.8228, 0.534, 0.434], ["Si", 0.3359, 0.1402, 0.1309], ["O", 0.9023, 0.4227, 0.4094], ["O", 0.9516, 0.3933, 0.6572], ["O", 0.194, 0.7833, 0.7224], ["O", 0.0822, 0.7258, 0.9293], ["Si", 0.6097, 0.2777, 0.647], ["La", 0.4879, 0.4249, 0.3657], ["O", 0.2693, 0.8246, 0.4895], ["Si", 0.2593, 0.2016, 0.8799], ["O", 0.2696, 0.1051, 0.7769], ["La", 0.0578, 0.24, 0.1378], ["O", 0.4514, 0.741, 0.6913], ["Si", 0.3173, 0.4543, 0.8333], ["La", 0.7151, 0.436, 0.1047], ["O", 0.5952, 0.5197, 0.9362], ["La", 0.62, 0.6977, 0.3331], ["La", 0.6113, 0.9581, 0.614], ["La", 0.5144, 0.9553, 0.2382], ["O", 0.8924, 0.0321, 0.3491], ["O", 0.3598, 0.047, 0.4223], ["O", 0.8198, 0.9865, 0.9426], ["O", 0.2371, 0.6592, 0.1346], ["La", 0.0797, 0.5281, 0.9351], ["O", 0.9831, 0.8608, 0.7505], ["O", 0.9646, 0.5999, 0.7584], ["Si", 0.5715, 0.4899, 0.8035], ["O", 0.2093, 0.5076, 0.7595], ["O", 0.6672, 0.8763, 0.8042], ["O", 0.6385, 0.9009, 0.049], ["O", 0.6257, 0.302, 0.2722], ["La", 0.8435, 0.9708, 0.154], ["O", 0.0839, 0.5623, 0.5564], ["O", 0.1215, 0.0486, 0.5266], ["O", 0.7473, 0.2831, 0.5993], ["O", 0.535, 0.5248, 0.2124], ["O", 0.8475, 0.8854, 0.5335], ["O", 0.6836, 0.0962, 0.2041], ["O", 0.2495, 0.2265, 0.194], ["Si", 0.097, 0.8143, 0.8216], ["O", 0.4331, 0.5032, 0.7664], ["O", 0.5162, 0.3183, 0.548], ["O", 0.8682, 0.2936, 0.1823], ["O", 0.498, 0.8696, 0.439], ["O", 0.8816, 0.5541, 0.013]]}, "structure_after_r2scan": {"lattice_angstrom": [[11.19, 0.061, -0.355], [0.061, 12.096, -0.134], [-0.355, -0.134, 11.208]], "sites_fractional": [["O", 0.4483, 0.7953, 0.2028], ["La", 0.3741, 0.9004, 0.8161], ["La", 0.2519, 0.8397, 0.105], ["O", 0.9626, 0.2106, 0.5544], ["O", 0.4733, 0.6043, 0.5169], ["O", 0.6352, 0.2701, 0.0383], ["O", 0.3002, 0.3107, 0.7959], ["La", 0.8194, 0.727, 0.7329], ["O", 0.6719, 0.5275, 0.4126], ["O", 0.6278, 0.3604, 0.7493], ["Si", 0.7887, 0.9587, 0.4236], ["O", 0.1675, 0.9294, 0.8941], ["O", 0.0631, 0.6154, 0.2761], ["O", 0.2627, 0.5212, 0.3476], ["O", 0.6532, 0.7474, 0.5971], ["La", 0.0598, 0.896, 0.5295], ["O", 0.7581, 0.7539, 0.9443], ["O", 0.3145, 0.4808, 0.9603], ["Si", 0.6967, 0.8863, 0.9441], ["O", 0.4847, 0.1673, 0.186], ["O", 0.3451, 0.0118, 0.1185], ["La", 0.0891, 0.4121, 0.389], ["O", 0.3594, 0.1884, 0.9846], ["O", 0.9964, 0.0659, 0.0764], ["Si", 0.803, 0.6732, 0.0576], ["O", 0.683, 0.0486, 0.451], ["O", 0.8505, 0.5753, 0.5751], ["O", 0.409, 0.9608, 0.6189], ["Si", 0.6165, 0.2163, 0.1623], ["Si", 0.0865, 0.184, 0.4854], ["La", 0.2735, 0.6386, 0.5998], ["Si", 0.5462, 0.6661, 0.6305], ["O", 0.7299, 0.8753, 0.3193], ["O", 0.1883, 0.2772, 0.5187], ["O", 0.5752, 0.149, 0.6728], ["O", 0.1313, 0.2068, 0.9147], ["O", 0.3611, 0.7769, 0.9609], ["La", 0.458, 0.6219, 0.0456], ["O", 0.8509, 0.6424, 0.3535], ["O", 0.8972, 0.7451, 0.1521], ["O", 0.6263, 0.58, 0.719], ["Si", 0.9732, 0.5199, 0.645], ["La", 0.3567, 0.1581, 0.5859], ["O", 0.8857, 0.1987, 0.7737], ["Si", 0.9552, 0.7053, 0.2852], ["Si", 0.1883, 0.5587, 0.2244], ["La", 0.8175, 0.2264, 0.3606], ["O", 0.0404, 0.2134, 0.3491], ["Si", 0.8861, 0.2707, 0.6589], ["Si", 0.3761, 0.9116, 0.4802], ["O", 0.6893, 0.6406, 0.1294], ["La", 0.9859, 0.0549, 0.8717], ["O", 0.1305, 0.4485, 0.1582], ["O", 0.0055, 0.8153, 0.3485], ["Si", 0.8122, 0.5377, 0.4356], ["Si", 0.3507, 0.1462, 0.12], ["O", 0.8838, 0.4256, 0.4084], ["O", 0.9444, 0.3934, 0.6787], ["O", 0.1915, 0.7852, 0.7172], ["O", 0.0895, 0.7382, 0.9348], ["Si", 0.6152, 0.2714, 0.6375], ["La", 0.4847, 0.4335, 0.3725], ["O", 0.2632, 0.8283, 0.4815], ["Si", 0.2656, 0.1993, 0.8687], ["O", 0.2915, 0.1003, 0.7737], ["La", 0.0651, 0.2436, 0.1229], ["O", 0.441, 0.727, 0.7012], ["Si", 0.312, 0.4439, 0.8218], ["La", 0.7332, 0.4277, 0.1005], ["O", 0.5978, 0.5016, 0.9334], ["La", 0.596, 0.7055, 0.3323], ["La", 0.6249, 0.9613, 0.6232], ["La", 0.5292, 0.972, 0.2549], ["O", 0.8982, 0.0258, 0.3712], ["O", 0.3658, 0.0261, 0.4066], ["O", 0.8161, 0.9581, 0.9311], ["O", 0.2392, 0.6398, 0.1302], ["La", 0.0978, 0.5535, 0.9489], ["O", 0.9826, 0.8602, 0.7524], ["O", 0.9742, 0.5971, 0.7639], ["Si", 0.5736, 0.4773, 0.7942], ["O", 0.203, 0.5152, 0.7601], ["O", 0.6069, 0.8914, 0.8263], ["O", 0.649, 0.9101, 0.0733], ["O", 0.6371, 0.3155, 0.2664], ["La", 0.8531, 0.9667, 0.1597], ["O", 0.0763, 0.5378, 0.5525], ["O", 0.1398, 0.0671, 0.5276], ["O", 0.7518, 0.276, 0.5856], ["O", 0.4973, 0.5511, 0.2288], ["O", 0.8328, 0.9002, 0.5495], ["O", 0.7068, 0.1147, 0.2037], ["O", 0.2566, 0.2118, 0.1954], ["Si", 0.107, 0.8206, 0.826], ["O", 0.4298, 0.4821, 0.7534], ["O", 0.5113, 0.308, 0.538], ["O", 0.8832, 0.3141, 0.1805], ["O", 0.5042, 0.859, 0.4441], ["O", 0.8762, 0.5667, 0.0119]]}, "run_times": ["r²SCAN and HSE06 on the channel's crystal in our DFT code (8 atoms): 9 s on 16 vCPUs (AMD EPYC).", "melt, quench and vibrations of the glass with PET-MAD, 6 runs (99 atoms): 2,179 to 2,580 s each on 4 vCPUs (AMD EPYC).", "r²SCAN relaxation of the glass in our DFT code, 6 runs (99 atoms): 121 to 336 s each on 16 vCPUs (AMD EPYC, Intel Xeon).", "levels of the glass in our DFT code, once with HSE06 and twice with dielectric-dependent PBE0, 6 runs (99 atoms): 197 to 767 s each on 16 vCPUs (AMD EPYC, Intel Xeon).", "melt and quench of the insulator on the channel with PET-MAD, 10 runs (227 atoms): 1,191 to 1,538 s each on 16 vCPUs (AMD EPYC, Intel Xeon).", "r²SCAN relaxation of the stack in our DFT code, 10 runs (227 atoms): 80 to 244 s each on 16 vCPUs (AMD EPYC, Intel Xeon)."]}